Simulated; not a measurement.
{"property": "core-level binding energies and their shifts (XPS)", "surface": "bare monoclinic HfO₂(-111)", "species": "What this step leaves on the surface.", "step": "Dissociative adsorption, on bare monoclinic HfO₂(-111): MoF₆ dissociates at its bond to F", "equation": "MoF₆ → MoF₅* + F*", "notation": "A star marks what is bound to the surface.", "molecules": ["MoF₆, molybdenum hexafluoride"], "structure_from": "r²SCAN+rVV10 in our DFT code relaxed it, after a search with a learned potential. Nothing here shows that the step occurs, and the product may have lower forms.", "series": ["Core levels after a step on several surfaces: MoF₆ dissociates at its bond to F, changing the surface", "Core levels after a step on bare monoclinic HfO₂(-111): MF₆ dissociates at its bond to F, changing the central atom M"], "slab": "The slab was cut from the bulk crystal, with 3 trilayers, of which the lowest is held. Its back is bare and relaxed. Here its cell has 72 O, 36 Hf, Mo and 6 F in all, on 1.31 nm², which makes 0.76 of the added species per nm².", "definition": "A binding energy is the energy that takes one electron out of that atom's core shell, with the other electrons relaxed and the nuclei held, as in the main line of an X-ray photoelectron spectrum (XPS). It counts from the clean face's vacuum level, with the substrate's own lines held where they are on the clean face, as spectra are aligned in practice. A measured spectrum counts from the sample's Fermi level, and so lies several eV lower, so it's the distances between the lines here, the substrate's included, that compare with one. A shift is this line less the other, so that a positive one is a higher binding energy. Its initial-state part is the change in the depth of the shell's Kohn–Sham level without a hole, and its final-state part is the rest, which is negative where the hole is better screened. Satellites, multiplets and vibrations are left out.", "method": "Plane-wave PAW DFT in VASP 6.6.1, in r²SCAN, HSE06 and PBEsol, all on that one structure, with a cutoff of 450 eV, real-space projectors, Gaussian smearing of 0.05 eV, the Γ point, and the Coulomb kernel cut off across the vacuum. The PAW files are O, Hf_sv_GW, Mo_sv and F. Each energy is the difference of two self-consistent total energies, with and without the hole (ΔSCF). The hole is spherical and has no spin, and the rest of the core is frozen. The runs have no spin. The electron leaves the slab. Our own classical correction turns the thin slab, with a hole in every cell, into a thick solid with one hole. It treats the hole as a charge in a layered dielectric (after Komsa and Pasquarello, Phys. Rev. Lett. 110, 095505, 2013), whose permittivity is the slab's own answer to a field in r²SCAN. With a hole the bands' fillings are held, with few or no empty bands, so VASP's warnings of too few bands and of their order are expected. The energy is minimised until a step gains under 3 meV, or for at most 16 steps (twice, if those still gain over 30), in PBEsol from the ground state's orbitals, and then in each other functional from the last one's. That aims at the state which grows out of the ground state, though where the hole pulls an empty level down, electrons can drift into it. Charges are Bader's, from critic2, and count the hole's own. They're only a rough guide to a shift, since a hole makes its atom's basin swell, and the border between two atoms of one element moves easily. So a species' gain of Bader electrons overstates what the hole draws from the slab, most of all where its atom is bonded to the surface. A bond here is a distance within about 0.4 Å of the sum of two covalent radii.", "scale": "", "known_errors": "Our lab check was on OH, water and small molecules on oxides, half of them on TiO₂. r²SCAN missed 14 measured shifts between two lines of one element in one sample by 0.30 eV on average, or 11% of their mean size (HSE06 by 0.31 eV and PBEsol by 0.29 eV), and by 1.1 at most, and had the right sign in 14 of the 14 of 0.2 eV or more. It missed 4 distances between lines of unlike elements by 0.34 eV on average, or 0.16% (HSE06 by 0.26 eV and PBEsol by 0.53 eV), and by 0.5 at most. That met our own marks. It had no case like this one, with such a species on this sort of substrate, so these values' errors may be larger. A transition metal's own line in a compound is less sure: r²SCAN missed 6 measured shifts of Ti, Cr, Fe and Co between gases by 0.45 eV on average, or 18% (HSE06 by 0.30 eV). The scale of Mo and Hf is set in a metallic crystal, and carries over to other materials less well. On such scales r²SCAN's binding energies of gases were off from measurements by -0.1 to +0.1 eV for Sn, -1.2 to -0.3 eV for Ti, -1.1 to -0.3 eV for Cr, +0.3 to +0.4 eV for Fe and +0.2 to +0.9 eV for Co (at most 0.3%), and no other element was tested. A distance between such a line and another element's has that error too, and shifts between like compounds should be surer. On the molecules by which we chose the PAW files, r²SCAN's shifts differed on average from those of all-electron PySCF, whose whole core relaxes, by 0.17 eV for Mo (3%; 4 molecules; 0.04 eV in the final-state part alone), 0.03 eV for F (3%; 8 molecules; 0.01 eV in the final-state part alone), 0.04 eV for Hf (2%; 3 molecules; 0.25 eV in the final-state part alone) and 0.03 eV for O (2%; 8 molecules; 0.05 eV in the final-state part alone). In tests on a few insulators and semiconductors, a line moved by 0.03 eV on average and 0.16 at most with the holes twice as far apart, at the same coverage (21 holes, in PBEsol); by 0.03 eV on average and 0.10 at most with a thicker slab (9 holes, in PBEsol); by 0.01 eV on average and 0.08 at most with a finer k-mesh (15 holes, in PBEsol); by 0.03 eV on average and 0.13 at most with a cutoff of 600 eV and exact projectors (9 holes, in r²SCAN). Between our thin slabs of one compound, the distance of the substrate's own lines from each other varies by up to about 0.4 eV (0.7 in SrTiO₃). No shift of a surface species from a free molecule was checked against measurements, and such a one also has the error of the face's vacuum level. The lines are for this coverage, and include the field of the species in the other cells. In three PBEsol tests outside metals, a quarter of the coverage moved a line by 0.14 to 0.37 eV, or 14 to 27% of the species' change to the vacuum level. A line also depends on its structure: bonds 0.02 Å shorter moved one molecule's Hf 4f by 0.22 eV.", "doubts_on_the_structure": ["Each line's atom is described by its bonds in the structure that was used."], "not_calculated": "The lines of 1 further sort of atom in or beside the species.", "substrate": {"about": "Its own lines are of a hole on one atom near the clean slab's middle, which is only 4 Å under its outermost atoms, moved by their initial-state shifts to the mean of that element's atoms there.", "binding_energy_eV": {"Hf 4f7/2": {"r²SCAN": 21.57, "HSE06": 21.54, "PBEsol": 21.24}, "O 1s": {"r²SCAN": 535.48, "HSE06": 535.48, "PBEsol": 535.65}}, "standard_deviation_of_those_atoms'_levels_in_r²SCAN_eV": {"Hf": 0.1, "O": 0.33}, "electronic_permittivity_in_the_slab's_middle_in_r²SCAN": 4.5, "change_of_the_vacuum_level_from_the_clean_face's_in_r²SCAN_eV": 0.76}, "lines": [{"line": "Mo 3d5/2", "atom": "Mo1", "which_is": "Mo in F5Mo, bonded to 5 F, and to 2 O of the surface", "atoms_like_it_with_itself": 1, "bond_lengths_ang": {"F": [1.84, 1.85, 2.06, 2.08, 2.09], "surface O": [1.65, 2.27]}, "height_over_the_clean_face's_outermost_heavy_atom_ang": 1.6, "doubt": "Its energy was slow to settle, probably as electrons drifted into a level that the hole pulls down. So every functional's value may include some or all of that transfer, and a measured line may be split, or lie higher. The functionals differ by over 1 eV, which is far more than usual.", "binding_energy_eV": {"r²SCAN": 239.21, "HSE06": 240.22, "PBEsol": 238.66}, "shifts": [{"from": "free MoF6's Mo bonded to 6 F", "eV": {"r²SCAN": -4.46, "HSE06": -4.61, "PBEsol": -4.25}, "initial-state_part_in_r²SCAN_eV": -2.4, "final-state_part_in_r²SCAN_eV": -2.06}], "in_r²SCAN": {"bader_charge_without_and_with_the_hole_e": [2.95, 2.65], "species'_gain_of_bader_electrons_with_the_hole": 0.81, "correction_for_the_hole's_images_already_included_eV": 2.46}}, {"line": "F 1s", "atom": "F2", "which_is": "F, bonded to 2 Hf of the surface", "atoms_like_it_with_itself": 1, "bond_lengths_ang": {"surface Hf": [2.12, 2.13]}, "height_over_the_clean_face's_outermost_heavy_atom_ang": 0.0, "binding_energy_eV": {"r²SCAN": 690.28, "HSE06": 690.23, "PBEsol": 690.27}, "shifts": [{"from": "free MoF6's F bonded to Mo", "eV": {"r²SCAN": -2.86, "HSE06": -2.98, "PBEsol": -2.82}, "initial-state_part_in_r²SCAN_eV": -1.9, "final-state_part_in_r²SCAN_eV": -0.96}], "in_r²SCAN": {"bader_charge_without_and_with_the_hole_e": [-0.75, -0.01], "species'_gain_of_bader_electrons_with_the_hole": 0.15, "correction_for_the_hole's_images_already_included_eV": 2.31}}, {"line": "F 1s", "atom": "F3", "which_is": "F in F5Mo, bonded to Mo, and to 2 Hf of the surface", "atoms_like_it_with_itself": 1, "bond_lengths_ang": {"Mo": [2.08], "surface Hf": [2.35, 2.61]}, "height_over_the_clean_face's_outermost_heavy_atom_ang": 0.6, "binding_energy_eV": {"r²SCAN": 690.2, "HSE06": 690.15, "PBEsol": 690.18}, "shifts": [{"from": "free MoF6's F bonded to Mo", "eV": {"r²SCAN": -2.94, "HSE06": -3.06, "PBEsol": -2.91}, "initial-state_part_in_r²SCAN_eV": -1.81, "final-state_part_in_r²SCAN_eV": -1.13}], "in_r²SCAN": {"bader_charge_without_and_with_the_hole_e": [-0.74, -0.04], "species'_gain_of_bader_electrons_with_the_hole": 0.25, "correction_for_the_hole's_images_already_included_eV": 2.45}}, {"line": "F 1s", "atom": "F4", "which_is": "F in F5Mo, bonded to Mo, and to Hf of the surface", "atoms_like_it_with_itself": 2, "bond_lengths_ang": {"Mo": [2.09], "surface Hf": [2.08]}, "height_over_the_clean_face's_outermost_heavy_atom_ang": 0.7, "binding_energy_eV": {"r²SCAN": 690.22, "HSE06": 690.19, "PBEsol": 690.2}, "shifts": [{"from": "free MoF6's F bonded to Mo", "eV": {"r²SCAN": -2.92, "HSE06": -3.02, "PBEsol": -2.89}, "initial-state_part_in_r²SCAN_eV": -1.93, "final-state_part_in_r²SCAN_eV": -0.99}], "in_r²SCAN": {"bader_charge_without_and_with_the_hole_e": [-0.72, -0.01], "species'_gain_of_bader_electrons_with_the_hole": 0.32, "range_of_the_like_atoms'_initial-state_shifts_from_this_one_eV": [0.0, 0.24], "correction_for_the_hole's_images_already_included_eV": 2.45}}, {"line": "F 1s", "atom": "F5", "which_is": "F in F5Mo, bonded to Mo", "atoms_like_it_with_itself": 2, "bond_lengths_ang": {"Mo": [1.85]}, "height_over_the_clean_face's_outermost_heavy_atom_ang": 2.8, "binding_energy_eV": {"r²SCAN": 689.87, "HSE06": 689.88, "PBEsol": 689.9}, "shifts": [{"from": "free MoF6's F bonded to Mo", "eV": {"r²SCAN": -3.27, "HSE06": -3.33, "PBEsol": -3.2}, "initial-state_part_in_r²SCAN_eV": -1.99, "final-state_part_in_r²SCAN_eV": -1.28}], "in_r²SCAN": {"bader_charge_without_and_with_the_hole_e": [-0.55, 0.06], "species'_gain_of_bader_electrons_with_the_hole": 0.37, "range_of_the_like_atoms'_initial-state_shifts_from_this_one_eV": [0.0, 0.15], "correction_for_the_hole's_images_already_included_eV": 2.7}}, {"line": "Hf 4f7/2", "atom": "Hf6", "which_is": "surface Hf bonded to 6 O, and to 2 F of the species", "atoms_like_it_with_itself": 1, "bond_lengths_ang": {"O": [2.1, 2.11, 2.12, 2.12, 2.22, 2.23], "species F": [2.08, 2.61]}, "height_over_the_clean_face's_outermost_heavy_atom_ang": -1.3, "binding_energy_eV": {"r²SCAN": 21.85, "HSE06": 21.84, "PBEsol": 21.49}, "shifts": [{"from": "the substrate's own line", "eV": {"r²SCAN": 0.28, "HSE06": 0.3, "PBEsol": 0.25}, "initial-state_part_in_r²SCAN_eV": 0.15, "final-state_part_in_r²SCAN_eV": 0.13}], "in_r²SCAN": {"bader_charge_without_and_with_the_hole_e": [2.68, 2.84], "correction_for_the_hole's_images_already_included_eV": 2.23}}, {"line": "O 1s", "atom": "O7", "which_is": "surface O bonded to 3 Hf, and to Mo of the species", "atoms_like_it_with_itself": 1, "bond_lengths_ang": {"Hf": [2.22, 2.22, 2.3], "species Mo": [2.27]}, "height_over_the_clean_face's_outermost_heavy_atom_ang": -0.6, "binding_energy_eV": {"r²SCAN": 535.78, "HSE06": 535.82, "PBEsol": 535.92}, "shifts": [{"from": "the substrate's own line", "eV": {"r²SCAN": 0.3, "HSE06": 0.34, "PBEsol": 0.27}, "initial-state_part_in_r²SCAN_eV": 0.34, "final-state_part_in_r²SCAN_eV": -0.04}], "in_r²SCAN": {"bader_charge_without_and_with_the_hole_e": [-1.28, -0.81], "correction_for_the_hole's_images_already_included_eV": 2.35}}, {"line": "Hf 4f7/2", "atom": "Hf8", "which_is": "surface Hf bonded to 6 O, and to F of the species", "atoms_like_it_with_itself": 1, "bond_lengths_ang": {"O": [1.95, 2.03, 2.14, 2.22, 2.31, 2.33], "species F": [2.35]}, "height_over_the_clean_face's_outermost_heavy_atom_ang": -0.8, "binding_energy_eV": {"r²SCAN": 21.7, "HSE06": 21.68, "PBEsol": 21.39}, "shifts": [{"from": "the substrate's own line", "eV": {"r²SCAN": 0.13, "HSE06": 0.14, "PBEsol": 0.15}, "initial-state_part_in_r²SCAN_eV": -0.03, "final-state_part_in_r²SCAN_eV": 0.16}], "in_r²SCAN": {"bader_charge_without_and_with_the_hole_e": [2.66, 2.81], "correction_for_the_hole's_images_already_included_eV": 2.23}}, {"line": "Hf 4f7/2", "atom": "Hf9", "which_is": "surface Hf bonded to 6 O, and to F of the species", "atoms_like_it_with_itself": 2, "bond_lengths_ang": {"O": [2.04, 2.08, 2.1, 2.21, 2.3, 2.37], "species F": [2.11]}, "height_over_the_clean_face's_outermost_heavy_atom_ang": -1.0, "binding_energy_eV": {"r²SCAN": 22.02, "HSE06": 22.03, "PBEsol": 21.67}, "shifts": [{"from": "the substrate's own line", "eV": {"r²SCAN": 0.46, "HSE06": 0.49, "PBEsol": 0.43}, "initial-state_part_in_r²SCAN_eV": 0.34, "final-state_part_in_r²SCAN_eV": 0.12}], "in_r²SCAN": {"bader_charge_without_and_with_the_hole_e": [2.67, 2.81], "range_of_the_like_atoms'_initial-state_shifts_from_this_one_eV": [0.0, 0.06], "correction_for_the_hole's_images_already_included_eV": 2.24}}, {"line": "Hf 4f7/2", "atom": "Hf10", "which_is": "surface Hf bonded to 5 O, and to F of the species", "atoms_like_it_with_itself": 1, "bond_lengths_ang": {"O": [2.02, 2.08, 2.11, 2.12, 2.16], "species F": [2.13]}, "height_over_the_clean_face's_outermost_heavy_atom_ang": -1.0, "binding_energy_eV": {"r²SCAN": 22.12, "HSE06": 22.14, "PBEsol": 21.77}, "shifts": [{"from": "the substrate's own line", "eV": {"r²SCAN": 0.55, "HSE06": 0.6, "PBEsol": 0.53}, "initial-state_part_in_r²SCAN_eV": 0.37, "final-state_part_in_r²SCAN_eV": 0.18}], "in_r²SCAN": {"bader_charge_without_and_with_the_hole_e": [2.67, 2.81], "correction_for_the_hole's_images_already_included_eV": 2.21}}], "agreement_of_the_functionals": {"shifts_whose_sign_they_agree_on": 10, "shifts_whose_sign_they_disagree_on": 0, "their_mean_span": "0.12 eV, or 7% of the shifts' mean size"}, "clean_face's_top_atoms'_binding_energies_in_r²SCAN_eV": ["O bonded to 2 Hf, 0.0 Å deep: 534.35", "Hf bonded to 6 O, 1.4 Å deep: 21.67", "O bonded to 3 Hf, 0.5 Å deep: 535.17", "Hf bonded to 7 O, 1.4 Å deep: 21.33", "O bonded to 4 Hf, 2.2 Å deep: 535.37", "O bonded to 3 Hf, 1.0 Å deep: 535.04", "O bonded to 3 Hf, 2.5 Å deep: 535.28"], "structure": {"about": "In Å, with z along the outward normal. The atoms with lines are numbered, and the rest of the species and the slab's nearest atoms follow.", "cell_ang": [[11.87, 0.0, 0.0], [-4.945, 11.033, 0.0], [0.0, 0.0, 22.0]], "atoms": ["Mo1 0.00 0.00 0.00", "F2 -0.26 3.04 -1.62", "F3 1.80 0.11 -1.04", "F4 0.31 -1.86 -0.91", "F5 1.36 -0.41 1.18", "Hf6 0.74 -1.38 -2.90", "O7 -0.32 0.44 -2.20", "Hf8 3.71 0.14 -2.39", "Hf9 -2.50 -0.16 -2.62", "Hf10 -1.99 3.83 -2.58", "F -1.97 -0.18 -0.57", "F -0.93 -0.84 1.35", "O -0.14 1.60 0.41", "O 5.26 -0.71 -1.56", "O -0.97 2.85 -4.02", "O 4.66 -0.59 -4.04", "O -3.71 -1.69 -2.05", "O -3.69 3.92 -3.78", "O -1.33 -1.86 -2.90", "O -2.36 -0.29 -4.71", "O 1.07 -3.35 -3.53", "O -0.59 5.41 -2.62", "O 2.73 -1.85 -2.38", "O 1.80 0.25 -3.72", "Hf 0.86 2.07 -3.14", "O -3.07 2.08 -2.08", "O 5.02 1.83 -2.52", "O -3.01 5.66 -2.06", "O -4.47 0.36 -3.46", "O 0.31 -1.39 -5.08", "O 2.62 2.16 -2.13", "O -1.02 -4.33 -1.62", "O 1.72 4.02 -3.58", "Hf 6.30 -1.55 -3.00", "Hf -4.95 2.36 -3.01", "Hf -2.54 -3.50 -2.55"]}, "run_times": ["the ground state of a slab in VASP, in PBEsol and then r²SCAN and then HSE06, with its answer to a field (115 atoms): 5,107 s on 16 vCPUs (AMD EPYC).", "a core hole of a slab in VASP, in PBEsol and then r²SCAN and then HSE06, 10 runs (115 atoms): 1,730 to 3,072 s each on 16 vCPUs (AMD EPYC)."]}